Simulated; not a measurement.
{"formula": "Ni3(PO4)2", "space_group": "P2_1/c", "property": "barrier to an ion's migration", "of": {"ion": "Ni", "charge": 2, "mechanism": "vacancy", "path": "the easiest that leads in all three directions"}, "method": {"name": "r²SCAN+U (U = 2.4 eV on Ni) in a supercell, on paths from nudged elastic bands in the learned potential PET-OMat", "program": "The DFT code, with UPET 0.3.1 and ASE 3.30 for the paths", "known_error": ""}, "notes": ["The barrier is the least energy, above the lowest form of one isolated vacancy, at which the hops that were found join into one network in three directions. The energy to make the vacancy, its binding to other defects, and zero-point motion are left out.", "The potential's own figures and the size corrections come from structures that the learned potential PET-OMat relaxed and DFT didn't. The potential was trained on PBE, and has no notion of charge.", "Each energy has its own size correction, for the strain between the defect and its periodic copies, which the potential finds in a cell of 312 atoms. By a sum over point charges, the charge's interaction with its copies makes the barrier too high by about 0.5 eV divided by the static permittivity, which wasn't calculated.", "An element's sites are numbered in the order in which the structure lists them.", "The search follows a limited number of forms and hops, and can miss a lower path.", "Fixed settings of the search for hops, unless a run says otherwise: BFGS relaxes the defect's forms to 0.015 eV/Å or for 150 steps, whichever comes first. Each hop is first relaxed halfway along, in up to 5 of the roomiest ways past the atoms in between. Only hops that may bear on a barrier, and a few more, get a band, by one of those ways. Another way gets one only if its middle lies below that band's top, so a lower way can be missed. A band starts with 5 to 9 images between its ends, and has springs of 1 eV/Å² and the improved tangent. FIRE moves it to 0.3 eV/Å or for 25 steps, and then, with its top image climbing and looser limits for the others, to 0.04 eV/Å or for 80 steps. A band that passes a resting place is split there. A top image that hasn't settled is then moved on its own, by BFGS. A hop is given up if its ends relax to other places, if over 0.12 eV/Å is left on its top image, or if an atom jumps over 2.2 Å between images. In a larger cell BFGS relaxes each form and saddle to 0.01 eV/Å or for 110 steps, with a saddle kept from moving along its unstable mode, or along its band if none is found. It counts as lost there if its fastest atom's distance to one of its 4 nearest neighbours changes by over 0.3 Å. Any band still running 120 minutes into the search is stopped, and so is any relaxation at 180 minutes.", "Fixed settings of the denser bands in PET-OMat: up to 12 hops that still have no saddle, and may decide the easiest path or the barrier that was asked for, get such bands from two starts, and keep the lower. Those have 7 to 35 images between their ends, whatever number the run has set, and springs of 5 eV/Å². FIRE moves them whole for up to 250 steps, and only then do their top images climb, by BFGS. They are given up 220 minutes into the search, and in this potential the search's other two limits on time are 180 minutes longer than usual.", "Fixed settings of DFT's correction of a hop: it takes up to 10 quasi-Newton steps, which start from the potential's force constants and move no atom over 0.2 Å. They end once the next is predicted to change the energy by under 0.02 eV, or 0.06 after the last that is allowed, and that change is added. A saddle whose first forces reach 0.15 eV/Å (rms) is also tested by a step off it, if any step is left.", "The remaining notes are on the crystal's structure and ground state.", "In our tests on oxides of divalent Mn or Ni, the gap in r²SCAN with a U was mostly too narrow, by up to 1.8 eV.", "r²SCAN+U can choose the wrong magnetic order, or give one to a crystal that really has none."], "caution": "Some of these results are doubtful; see the notes after them.", "structure": {"cell": {"a": 5.833, "b": 4.705, "c": 10.119, "beta": 91.07}, "sites": [["Ni", "2a", 0, 0, 0], ["Ni", "4e", 0.2575, 0.0133, 0.7261], ["P", "4e", 0.249, 0.578, 0.9052], ["O", "4e", 0.0341, 0.7345, 0.838], ["O", "4e", 0.2325, 0.2452, 0.3986], ["O", "4e", 0.2437, 0.6922, 0.0478], ["O", "4e", 0.4489, 0.7003, 0.8269]], "relaxed_in": "r²SCAN+U (U = 2.4 eV on Ni)", "starting_structure": "a measured one from the Crystallography Open Database"}, "values": {"barrier_in_all_three_directions_eV": 1.83, "hops_calculated_in_DFT": [{"between": "Ni2 and Ni2", "length_Å": 3.7, "saddle_above_the_lowest_form_eV": 1.66}, {"between": "Ni1 and Ni2", "length_Å": 3.18, "direction": "along [1 0 −1]", "saddle_above_the_lowest_form_eV": 1.83}], "neighbours_of_the_moving_ion": {"at_the_limiting_saddle": "3 O at 1.85 to 1.99 Å, 2 more O at 2.51 Å and 2 P at 2.60 to 2.97 Å", "nearest_other_atom_there": "O at 3.05 Å", "nearest_O_there_had_they_not_moved": "1.33 to 2.04 Å", "nearest_O_when_it_is_on_its_lattice_site": "6 at 2.01 to 2.18 Å"}, "size_correction_in_the_barrier_eV": -0.13, "by_the_learned_potential_alone": {"barrier_in_all_three_directions_eV": 1.78, "energies_along_the_limiting_hop_without_size_correction_eV": [0.0, 0.73, 1.91, 1.74, 1.61, 1.35, 0.67], "limiting_hop_bows_by_Å": 0.7}}, "ground_state": {"method": "r²SCAN+U", "program": "dft", "energy_above_hull_meV_per_atom": 0, "magnetic_order": "ferrimagnetic", "kind_of_order_is_decided_in_this_method": false}, "notes_on_the_results": {"notes": ["The supercell has 104 atoms and repeats every 11.1 Å, with the crystal's lattice held. The vacancy is made by removing Ni²⁺, against a uniform background charge, so no polaron goes with it.", "As the potential relaxes it, without DFT, the vacancy is lowest at Ni1. It is 0.64 eV higher at Ni2.", "The path also needs 1 other kind of hop, with a lower saddle, which this calculation left to the potential.", "The supercell's net moment is 14.0 μB with the vacancy at rest, and 14.0 at the saddle, where the moving Ni has 1.6. Each was started from one pattern of spins, and other states of the spins or orbitals, which weren't searched, could shift the barrier. Hops that differ only in the spins of their two sites count as one, so another of them may be lower.", "On the potential's vacancy and saddle, r²SCAN+U found forces of 0.17 eV/Å (rms). Relaxing them in r²SCAN+U moved atoms by up to 0.07 Å. That took 1 step for the vacancy and 1 step for the saddle.", "Of 8 candidate hops, the potential has a finished band for 5. With no correction for the cell's size, it has the limiting hop's top at 1.91 eV. The lowest hops that this calculation left to the potential are one from Ni1 to Ni2, of 3.55 Å along ⟨121⟩, with its top at 1.44 eV; one from Ni1 to Ni2, of 3.63 Å, at 1.72 eV; one from Ni1 to Ni2, of 5.10 Å, at 1.89 eV. Those with no finished band include one from Ni2 to Ni2, of 4.71 Å along b, whose roughly relaxed middle lies at 2.88 eV.", "The easiest path, which crosses the crystal along b, takes 1.50 eV, by a calculation that rests partly on structures which only the potential relaxed.", "For such a defect a potential can be much farther from DFT than for a simple ion in a salt. To the potential this lattice is squeezed, with a mean pressure of 3.4 GPa, which can shift its own values. PET-OMat learned the oxides and fluorides of Ni with a Hubbard U. PET-OMat takes no spins as input, and learned mostly from parallel ones.", "In the supercell the potential has 1.72 eV for the saddle that limits its own easiest path, and on the same structures, with no atom moved, a second potential, MACE-MPA-0, has 1.65 eV.", "The remaining notes are on the crystal's structure and ground state.", "The magnetic order is undecided, since the lowest states are too close to rank with confidence.", "The gap depends on the order: in r²SCAN+U and on the same k-points, another state, with opposed spins and no net moment, has a gap that is 0.06 eV wider."]}, "run_times": {"this_property": ["The learned potential PET-OMat, relaxations and nudged elastic bands for a vacancy's hops, then single points of the smaller cell in MACE-MPA-0 (103 atoms, at least 5 paths, minima and saddles relaxed again with 311 atoms): 16 min on 16 vCPUs (AMD EPYC).", "The learned potential PET-OMat, finite-difference Hessian to precondition DFT's steps, 3 runs (103 atoms): 88 s to 1.9 min each on 4 vCPUs (AMD EPYC), summing to 5.3 min.", "r²SCAN+U single point, 7 runs (103 atoms, 1 k-point, spin-polarised, charged cell): 18 to 51 s each on 16 vCPUs (AMD EPYC), summing to 3.6 min.", "Together these used 5.7 vCPU-hours."]}}